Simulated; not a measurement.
{"material": "amorphous Mg₀.₈Hf₀.₂O₀.₈₇N₀.₂₂ on Ge", "family": "amorphous insulators on silicon, germanium and other cubic channels", "design": {"channel": "Ge", "host": "Mg", "guest": "Hf", "share": 0.2, "nitrogen": 0.2}, "what": "one cell of amorphous Mg₀.₈Hf₀.₂O₀.₈₇N₀.₂₂", "formula": "Hf12Mg48N14O51", "method": "Quenched from the melt with the learned potential PET-MAD, which also gave the vibrations, and relaxed with its cell in r²SCAN (our DFT code). The gap with vibrations is from one snapshot, so its difference from the gap at rest is noisy. A gap is at Γ. It passes over one filled level for every 20 anions, and up to as many empty ones that are spread over fewer than ten atoms. The optical permittivity is from r²SCAN in VASP.", "check_against_measurements": {"summary": "This method failed its check, against internal photoemission from one group on 12 channels and photoemission from seven groups on silicon. Between channels, a change in the insulator's conduction edge over the channel's valence edge was 0.68 eV off (root mean square), where 0.5 was allowed and predicting no change gives 0.70. A change of insulator was 0.69 eV off for electrons, against 0.64, and 0.87 for holes, against 0.92. Without silica, both were about twice as far off as predicting no change. Against internal photoemission, the conduction edges of insulators other than silica lay 0.5 eV too low on silicon, on average, and 0.5 eV too high on germanium. Barriers for holes were 0.7 eV too high on average, and Al₂O₃'s and HfO₂'s on silicon 0.9 to 2.3 eV too high. Nine of the alloy channels weren't compared, SiGe among them. The channel's gap, which the barrier for electrons subtracts, is unchecked, as are the density, the permittivity and the bonds.", "properties": {}}, "caveats": ["By our own rule, a cell is partly crystallised if its cations' strongest Bragg peak is over half a perfect crystal's. Glassy ones have 0.15 to 0.4 of it, and some lie between.", "The hybrid's gaps of these glasses can miss those of real films by about 2 eV either way. Silica's is 9.9 eV against a measured 8.9 (Afanas'ev and Stesmans, 2000)."], "quench_ps": 13.8, "partly_crystallised": false, "density_g_cm3": 4.849, "optical_permittivity_zz": 3.7, "gap_ev": {"r2scan": 2.894, "hse06": 3.642, "dielectric_dependent_pbe0": 4.528, "dielectric_dependent_pbe0_with_vibrations": 4.478}, "cations": {"Hf": {"anions_around": 6.083, "median_bond_angstrom": 2.114}, "Mg": {"anions_around": 4.604, "median_bond_angstrom": 2.071}}, "largest_force_left_ev_angstrom": 0.057, "structure_from_learned_potential": {"lattice_angstrom": [[11.404, 0.0, 0.0], [0.0, 11.404, 0.0], [0.0, 0.0, 11.404]], "sites_fractional": [["Mg", 0.6674, 0.8975, 0.5849], ["N", 0.2841, 0.9569, 0.9132], ["O", 0.9034, 0.1512, 0.3372], ["O", 0.6645, 0.8572, 0.2131], ["Mg", 0.1796, 0.8005, 0.9038], ["Hf", 0.7246, 0.6827, 0.1553], ["O", 0.0049, 0.2254, 0.0146], ["Mg", 0.2169, 0.8474, 0.615], ["Mg", 0.4822, 0.5597, 0.2015], ["Mg", 0.1086, 0.1069, 0.6552], ["Mg", 0.1325, 0.0594, 0.94], ["O", 0.3599, 0.2371, 0.2622], ["O", 0.1791, 0.0781, 0.1316], ["O", 0.4171, 0.5911, 0.5645], ["Mg", 0.0298, 0.2804, 0.8459], ["Mg", 0.4045, 0.5915, 0.97], ["Mg", 0.9768, 0.877, 0.7657], ["O", 0.4699, 0.0431, 0.3505], ["Mg", 0.3225, 0.1944, 0.6885], ["Mg", 0.7564, 0.7519, 0.4082], ["N", 0.7103, 0.0826, 0.9956], ["Mg", 0.7433, 0.111, 0.4019], ["O", 0.939, 0.6616, 0.7638], ["O", 0.3806, 0.2134, 0.5121], ["O", 0.0199, 0.4028, 0.7114], ["Mg", 0.2633, 0.3576, 0.8552], ["O", 0.5915, 0.7605, 0.4602], ["Mg", 0.3269, 0.601, 0.7278], ["O", 0.3423, 0.5136, 0.1135], ["O", 0.2868, 0.2817, 0.0102], ["Mg", 0.4018, 0.3978, 0.5531], ["O", 0.5406, 0.4028, 0.4516], ["O", 0.2914, 0.7245, 0.0341], ["Mg", 0.5313, 0.8771, 0.3216], ["O", 0.0129, 0.919, 0.3596], ["O", 0.3884, 0.3633, 0.7242], ["O", 0.7667, 0.7769, 0.9953], ["O", 0.9679, 0.9996, 0.6415], ["O", 0.5516, 0.6563, 0.0531], ["Hf", 0.842, 0.3747, 0.7215], ["Mg", 0.0297, 0.7443, 0.3659], ["O", 0.9903, 0.9621, 0.9095], ["N", 0.6597, 0.1898, 0.2564], ["Mg", 0.9254, 0.9095, 0.5055], ["Mg", 0.4943, 0.7572, 0.609], ["Mg", 0.9451, 0.854, 0.0387], ["Mg", 0.6767, 0.922, 0.055], ["Hf", 0.6054, 0.1929, 0.0806], ["Hf", 0.1755, 0.5761, 0.0408], ["Mg", 0.0461, 0.6909, 0.6159], ["O", 0.1657, 0.7512, 0.4847], ["O", 0.1191, 0.7955, 0.7394], ["Mg", 0.9257, 0.3797, 0.0529], ["Mg", 0.8669, 0.5348, 0.4702], ["O", 0.6258, 0.1903, 0.4976], ["O", 0.3814, 0.879, 0.2031], ["Hf", 0.3758, 0.9557, 0.7575], ["O", 0.8948, 0.4336, 0.8942], ["N", 0.8685, 0.7263, 0.2572], ["Mg", 0.3984, 0.3495, 0.1141], ["Hf", 0.0449, 0.0608, 0.2642], ["O", 0.1052, 0.2642, 0.2771], ["N", 0.2295, 0.534, 0.8794], ["O", 0.6695, 0.3574, 0.7867], ["O", 0.7024, 0.0263, 0.6952], ["Hf", 0.3404, 0.0537, 0.2192], ["Hf", 0.7128, 0.4134, 0.2268], ["O", 0.0661, 0.4563, 0.1286], ["Mg", 0.9464, 0.2894, 0.4335], ["Mg", 0.0757, 0.5485, 0.7868], ["N", 0.1809, 0.1973, 0.8057], ["O", 0.3952, 0.6459, 0.3311], ["O", 0.5353, 0.3853, 0.217], ["Mg", 0.5188, 0.2916, 0.8202], ["Mg", 0.8786, 0.6167, 0.9221], ["O", 0.1043, 0.2335, 0.528], ["Mg", 0.1468, 0.2577, 0.1062], ["O", 0.7706, 0.3032, 0.0897], ["Mg", 0.7151, 0.4225, 0.9504], ["Hf", 0.2297, 0.246, 0.405], ["N", 0.7527, 0.4995, 0.6095], ["Mg", 0.6981, 0.3531, 0.5138], ["Mg", 0.8428, 0.1149, 0.67], ["Mg", 0.2925, 0.7292, 0.2157], ["O", 0.7669, 0.9398, 0.437], ["Mg", 0.1151, 0.4533, 0.2993], ["O", 0.5492, 0.8845, 0.9282], ["Hf", 0.2675, 0.6045, 0.4545], ["Hf", 0.6144, 0.7194, 0.8832], ["O", 0.6512, 0.7612, 0.7065], ["Mg", 0.3969, 0.8701, 0.0238], ["N", 0.037, 0.6914, 0.0121], ["Mg", 0.8401, 0.9052, 0.268], ["O", 0.4525, 0.0971, 0.0822], ["O", 0.4869, 0.6066, 0.8189], ["O", 0.0114, 0.4569, 0.4367], ["O", 0.8408, 0.2623, 0.5762], ["Mg", 0.965, 0.6101, 0.1631], ["Mg", 0.6154, 0.5132, 0.7301], ["O", 0.2279, 0.0621, 0.3624], ["Mg", 0.1136, 0.4133, 0.5697], ["O", 0.541, 0.332, 0.987], ["O", 0.3563, 0.7816, 0.7066], ["O", 0.1773, 0.5688, 0.6275], ["N", 0.2534, 0.426, 0.4339], ["Mg", 0.3507, 0.1323, 0.9405], ["O", 0.6387, 0.5842, 0.2825], ["O", 0.8816, 0.2068, 0.8032], ["N", 0.8974, 0.7229, 0.5174], ["Hf", 0.5184, 0.2429, 0.3583], ["O", 0.4974, 0.9455, 0.5899], ["O", 0.7984, 0.3972, 0.3733], ["Mg", 0.825, 0.1534, 0.1753], ["Mg", 0.623, 0.0329, 0.8487], ["Mg", 0.5414, 0.5874, 0.4317], ["O", 0.1492, 0.6353, 0.277], ["N", 0.921, 0.0028, 0.1459], ["Mg", 0.7995, 0.6635, 0.6662], ["Mg", 0.5632, 0.1058, 0.6287], ["Mg", 0.8852, 0.1037, 0.9484], ["Mg", 0.3664, 0.0302, 0.4912], ["N", 0.2638, 0.0155, 0.6363], ["O", 0.7177, 0.5811, 0.8598], ["N", 0.8043, 0.5275, 0.1082], ["N", 0.4697, 0.1198, 0.788]]}, "structure_after_r2scan": {"lattice_angstrom": [[11.477, -0.02, 0.072], [-0.02, 11.241, 0.094], [0.072, 0.094, 11.471]], "sites_fractional": [["Mg", 0.6664, 0.899, 0.585], ["N", 0.2839, 0.9583, 0.9147], ["O", 0.9044, 0.1537, 0.3362], ["O", 0.6652, 0.8591, 0.2131], ["Mg", 0.1754, 0.805, 0.9082], ["Hf", 0.7248, 0.6845, 0.1549], ["O", 0.008, 0.2284, 0.0125], ["Mg", 0.2173, 0.8445, 0.6189], ["Mg", 0.4819, 0.5575, 0.1998], ["Mg", 0.1069, 0.1055, 0.6584], ["Mg", 0.1341, 0.0667, 0.934], ["O", 0.3603, 0.2371, 0.2636], ["O", 0.1819, 0.0779, 0.1338], ["O", 0.417, 0.5908, 0.5623], ["Mg", 0.0275, 0.2881, 0.8444], ["Mg", 0.4032, 0.5894, 0.9707], ["Mg", 0.9759, 0.8623, 0.7705], ["O", 0.4677, 0.041, 0.352], ["Mg", 0.3212, 0.1949, 0.6895], ["Mg", 0.7574, 0.7533, 0.4082], ["N", 0.7102, 0.0838, 0.9943], ["Mg", 0.7462, 0.1145, 0.4056], ["O", 0.9314, 0.6756, 0.7659], ["O", 0.3791, 0.2138, 0.5127], ["O", 0.0137, 0.4157, 0.7099], ["Mg", 0.2624, 0.3561, 0.8542], ["O", 0.592, 0.7607, 0.4584], ["Mg", 0.3284, 0.5968, 0.7281], ["O", 0.34, 0.5108, 0.116], ["O", 0.2886, 0.2789, 0.0083], ["Mg", 0.4029, 0.3976, 0.5502], ["O", 0.542, 0.4042, 0.4476], ["O", 0.2906, 0.7246, 0.0349], ["Mg", 0.5307, 0.8755, 0.32], ["O", 0.0118, 0.9197, 0.3568], ["O", 0.3889, 0.3661, 0.7228], ["O", 0.7647, 0.7788, 0.9933], ["O", 0.9688, 0.9904, 0.6442], ["O", 0.5494, 0.6555, 0.0527], ["Hf", 0.8405, 0.3723, 0.7199], ["Mg", 0.0295, 0.7441, 0.3633], ["O", 0.9963, 0.9593, 0.9077], ["N", 0.6608, 0.1859, 0.2582], ["Mg", 0.9276, 0.9084, 0.5048], ["Mg", 0.4946, 0.7559, 0.6077], ["Mg", 0.9453, 0.8549, 0.0402], ["Mg", 0.6718, 0.9212, 0.0534], ["Hf", 0.6076, 0.1929, 0.0822], ["Hf", 0.175, 0.576, 0.0404], ["Mg", 0.0463, 0.6896, 0.6086], ["O", 0.1655, 0.7541, 0.4843], ["O", 0.1222, 0.7841, 0.7433], ["Mg", 0.9251, 0.3814, 0.052], ["Mg", 0.8681, 0.5349, 0.4692], ["O", 0.6241, 0.1902, 0.4973], ["O", 0.3819, 0.8776, 0.2026], ["Hf", 0.3752, 0.9542, 0.7585], ["O", 0.8913, 0.4316, 0.8935], ["N", 0.868, 0.7286, 0.2555], ["Mg", 0.3985, 0.3456, 0.1139], ["Hf", 0.0455, 0.0637, 0.2619], ["O", 0.1089, 0.2645, 0.2779], ["N", 0.2284, 0.5331, 0.8801], ["O", 0.6693, 0.355, 0.7874], ["O", 0.7012, 0.026, 0.696], ["Hf", 0.3389, 0.0532, 0.2223], ["Hf", 0.713, 0.4144, 0.2282], ["O", 0.0669, 0.4542, 0.1295], ["Mg", 0.9477, 0.2894, 0.4352], ["Mg", 0.0772, 0.5633, 0.7881], ["N", 0.1764, 0.2032, 0.8005], ["O", 0.3969, 0.6459, 0.3296], ["O", 0.5374, 0.3818, 0.2127], ["Mg", 0.5166, 0.2942, 0.8205], ["Mg", 0.8743, 0.6175, 0.9234], ["O", 0.1013, 0.2326, 0.5282], ["Mg", 0.1468, 0.2619, 0.1054], ["O", 0.7701, 0.3039, 0.0905], ["Mg", 0.7139, 0.4196, 0.9497], ["Hf", 0.2294, 0.2442, 0.4068], ["N", 0.7528, 0.4995, 0.6086], ["Mg", 0.697, 0.3541, 0.513], ["Mg", 0.8456, 0.1089, 0.6728], ["Mg", 0.2935, 0.7264, 0.2145], ["O", 0.7697, 0.9404, 0.4393], ["Mg", 0.118, 0.4542, 0.3007], ["O", 0.5472, 0.8852, 0.9268], ["Hf", 0.2685, 0.6052, 0.4561], ["Hf", 0.6131, 0.7182, 0.8833], ["O", 0.6493, 0.7577, 0.7042], ["Mg", 0.3956, 0.8708, 0.025], ["N", 0.0368, 0.6916, 0.0103], ["Mg", 0.8405, 0.9086, 0.2671], ["O", 0.4549, 0.0959, 0.0855], ["O", 0.4868, 0.6037, 0.8204], ["O", 0.0124, 0.4581, 0.437], ["O", 0.8393, 0.2586, 0.5755], ["Mg", 0.9646, 0.6104, 0.1633], ["Mg", 0.6179, 0.5145, 0.7309], ["O", 0.2281, 0.0591, 0.366], ["Mg", 0.1125, 0.4127, 0.5712], ["O", 0.5403, 0.3311, 0.9863], ["O", 0.3578, 0.7792, 0.7066], ["O", 0.1798, 0.569, 0.6263], ["N", 0.2538, 0.4262, 0.4349], ["Mg", 0.3574, 0.129, 0.9445], ["O", 0.6372, 0.5835, 0.2795], ["O", 0.8856, 0.2034, 0.802], ["N", 0.8992, 0.7202, 0.5135], ["Hf", 0.5192, 0.2396, 0.3573], ["O", 0.4974, 0.9464, 0.5919], ["O", 0.7988, 0.3972, 0.3721], ["Mg", 0.8248, 0.1549, 0.178], ["Mg", 0.6225, 0.0363, 0.8487], ["Mg", 0.5395, 0.5889, 0.428], ["O", 0.1493, 0.6367, 0.276], ["N", 0.9234, 0.0074, 0.1434], ["Mg", 0.7995, 0.6654, 0.6634], ["Mg", 0.563, 0.1072, 0.6309], ["Mg", 0.8887, 0.1018, 0.9518], ["Mg", 0.366, 0.0292, 0.4937], ["N", 0.2631, 0.0157, 0.6395], ["O", 0.7158, 0.5795, 0.8622], ["N", 0.807, 0.529, 0.1085], ["N", 0.4689, 0.121, 0.7887]]}, "run_times": ["r²SCAN and HSE06 on the channel's crystal in our DFT code (8 atoms): 44 s on 16 vCPUs (Intel Xeon).", "melt, quench and vibrations of the glass with PET-MAD, 6 runs (125 atoms): 2,542 to 2,784 s each on 4 vCPUs (AMD EPYC).", "r²SCAN relaxation of the glass in our DFT code, 6 runs (125 atoms): 129 to 485 s each on 16 vCPUs (AMD EPYC).", "levels of the glass in our DFT code, once with HSE06 and twice with dielectric-dependent PBE0, 6 runs (125 atoms): 447 to 777 s each on 16 vCPUs (AMD EPYC, Intel Xeon).", "melt and quench of the insulator on the channel with PET-MAD, 10 runs (259 atoms): 1,091 to 1,619 s each on 16 vCPUs (AMD EPYC).", "r²SCAN relaxation of the stack in our DFT code, 10 runs (259 atoms): 233 to 690 s each on 16 vCPUs (AMD EPYC, Intel Xeon)."]}